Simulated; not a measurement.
{"formula": "Ba3SnCl8", "space_group": "I4/mmm", "property": "relaxed structure and formation energy", "method": {"name": "r²SCAN+rVV10", "program": "dft"}, "notes": ["A learned potential took the relaxation's first steps, and DFT finished it. No distortion of lower symmetry was looked for, except any that an order of spins or orbitals brings, so the crystal may be unstable against one.", "The values with spin–orbit coupling rest on a further run, with no atom moved. All the others leave it out.", "The hull is built from a list of measured and predicted phases of these elements, in the same method. Most of those were relaxed by a learned potential and then loosely by DFT, which in a few left the potential's cell as it was.", "A label such as Ba1 counts that element's sites, in the structure's order.", "The formation energy is relative to bcc Ba, grey Sn and Cl₂ molecules.", "Our list of phases has no other structure of this formula, so none was compared.", "The gap of a halide in r²SCAN+rVV10 is typically 25 to 35% too narrow, by our tests.", "With spin–orbit coupling a gap in r²SCAN+rVV10 is usually too narrow, so it needn't be nearer the real one than the gap without."], "structure": {"cell": {"a": 7.185, "c": 14.352}, "sites": [["Ba", "2a", 0, 0, 0], ["Ba", "4d", 0, 0.5, 0.25], ["Sn", "2b", 0, 0, 0.5], ["Cl", "16m", 0.2426, 0.2426, 0.3784]], "relaxed_in": "r²SCAN+rVV10", "before_relaxation": {"source": "a calculated one, made by putting other elements into a structure from the Materials Project or the Crystallography Open Database and relaxing it with the learned potential PET-OMat", "space_group": "I4/mmm", "cell": {"a": 7.296, "c": 14.577}, "sites": [["Ba", "2a", 0, 0, 0], ["Ba", "4d", 0, 0.5, 0.25], ["Sn", "2b", 0, 0, 0.5], ["Cl", "16m", 0.2422, 0.2422, 0.3785]]}}, "values": {"formation_energy_eV_per_atom": -2.539, "energy_above_hull_meV_per_atom": 38, "cohesive_energy_eV_per_atom": 4.26, "band_gap_eV": 4.09, "gap_is_direct": false, "least_direct_gap_eV": 4.36, "density_g_per_cm3": 3.65, "volume_Å3_per_atom": 30.87, "magnetic_order": "none", "formation_energy_with_spin_orbit_eV_per_atom": -2.536, "band_gap_with_spin_orbit_eV": 3.98, "least_direct_gap_with_spin_orbit_eV": 4.25, "dimensions_of_bonding": 3, "is_polar": false, "nearest_neighbours_Å": {"Sn–Cl": 3.02, "Ba–Cl": 3.14}, "neighbours": {"Ba1": "8 Cl at 3.14 Å [BaCl₈ cube]", "Ba2": "8 Cl at 3.14 Å [BaCl₈ cube]", "Sn": "8 Cl at 3.02 Å [SnCl₈ cube]", "Cl": "1 Sn at 3.02 Å and 3 Ba at 3.14 Å"}, "lowest_mixture_of_other_formulas": [{"formula": "BaCl2", "space_group": "Pnma", "share_of_atoms": 0.75, "formation_energy_eV_per_atom": -3.03, "structure_is_from": "the Materials Project"}, {"formula": "SnCl2", "space_group": "Pnma", "share_of_atoms": 0.25, "formation_energy_eV_per_atom": -1.218, "structure_is_from": "the Materials Project"}], "energy_above_that_mixture_meV_per_atom": 38}, "notes_on_the_results": {"notes": ["Through its 8 Cl, each Ba shares edges with 8 Ba and 4 Sn. Through its 8 Cl, Sn shares edges with 12 Ba.", "No moments survive from a start with parallel spins.", "The band gap is indirect, from the zone-boundary point k = (0.5, 0.5, 0.5) to the zone-boundary point k = (0.5, 0, 0.5). The least direct gap lies at the zone-boundary point k = (0.5, 0, 0.5). Here k is in the reciprocal axes of the conventional cell."], "on_the_method": {"known_error": "On compounds with a large volume per atom in our tests, it missed measured formation enthalpies by 0.06 eV per atom and volumes by 1.7% on average. Its competing phases and elements may have used any of our builds. Put on one zero, their energies agreed within 0.13 meV per atom in nine of ten, but about one magnetic run in fifty ended in another state."}}, "run_times": {"relaxation_and_ground_state": ["The learned potential PET-MAD, first guess at the structure, which DFT may not use (12 atoms): 12 s on 4 vCPUs (AMD EPYC).", "r²SCAN+rVV10 single point, 2 runs (12 atoms): 6 s (16 k-points) and 19 s (32 k-points, spin-polarised) on 4 vCPUs (Intel Xeon).", "r²SCAN+rVV10 relaxation (12 atoms, 32 k-points, 5 steps): 30 s on 4 vCPUs (Intel Xeon).", "r²SCAN+rVV10 relaxation (12 atoms, 147 k-points, 2 steps): 9 s on 16 vCPUs (Intel Xeon).", "r²SCAN+rVV10 single point with band energies, 2 runs (12 atoms, 32 k-points): 6 s (bands at 42 k-points) and 10 s (bands at 52 k-points) on 16 vCPUs (Intel Xeon).", "r²SCAN+rVV10+SOC single point with band energies, 2 runs (12 atoms, 16 k-points): 10 s (bands at 11 k-points) and 14 s (with a search for the band edges over many further k-points) on 16 vCPUs (Intel Xeon).", "Together these used 18 vCPU-minutes."]}}